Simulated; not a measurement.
{"formula": "TiSn7O16", "space_group": "Immm", "property": "Seebeck coefficient against doping and temperature", "of": {"carriers": "holes"}, "method": {"name": "Boltzmann equation at a constant relaxation time, on HSE06's bands with spin–orbit coupling, as our own script fitted them to its levels and r²SCAN's", "program": "The DFT code and BoltzTraP2 26.3.1"}, "notes": ["BoltzTraP2 interpolated the bands from 84 k-points that symmetry leaves distinct, and misses further points near the edges by about 2 meV.", "Each mass is that of one parabolic band with as many holes and the same conductivity or Seebeck coefficient.", "The values without an axis are for grains of all orientations side by side.", "While one sign of carrier conducts, the coefficient depends on how the relaxation time changes with energy, and not on its length. The second set of values has scattering in proportion to the density of states, which in doped crystals missed measurements by more, nearly always falling short, and sometimes had the wrong sign.", "The highest power factor is sought among the dopings of 10¹⁷ to 10²¹ per cm³ that give the coefficient the carriers' own sign, and leave the Fermi level within 0.5 eV of the gap.", "Doping only moves the Fermi level in the static crystal's bands, which is crude at 10²¹ per cm³. Phonon drag and polarons are left out, and whether the crystal can be so doped or so heated isn't calculated.", "The remaining notes are on the crystal's structure and ground state.", "The gap in r²SCAN is typically 20 to 30% too narrow, by our tests."], "caution": "Some of these results are doubtful; see the notes after them.", "structure": {"cell": {"a": 6.7, "b": 6.708, "c": 12.692}, "sites": [["Ti", "2a", 0, 0, 0], ["Sn", "2c", 0.5, 0.5, 0], ["Sn", "4i", 0, 0, 0.2474], ["Sn", "4j", 0.5, 0, 0.1236], ["Sn", "4j", 0.5, 0, 0.3757], ["O", "4e", 0.2988, 0, 0], ["O", "4f", 0.1955, 0.5, 0], ["O", "8l", 0, 0.1904, 0.1189], ["O", "8l", 0, 0.1944, 0.374], ["O", "8m", 0.3058, 0, 0.2499]], "relaxed_in": "r²SCAN", "starting_structure": "an ordered model of a disordered alloy, made by putting other elements into a structure from the Materials Project or the Crystallography Open Database and relaxing it with the learned potential PET-OMat"}, "values": {"net_doping_per_cm3": [1e+18, 1e+19, 1e+20, 1e+21], "seebeck_coefficient_microvolt_per_K": {"300 K": [547, 350, 166, 50], "600 K": [640, 442, 249, 87], "900 K": [692, 494, 298, 119]}, "seebeck_coefficient_with_scattering_by_density_of_states_microvolt_per_K": {"300 K": [489, 294, 119, 16], "600 K": [580, 382, 191, 34], "900 K": [631, 433, 238, 59]}, "seebeck_coefficient_by_axis_microvolt_per_K": {"a": {"300 K": [548, 351, 168, 50], "600 K": [642, 444, 251, 91], "900 K": [696, 498, 302, 125]}, "b": {"300 K": [545, 348, 164, 46], "600 K": [636, 438, 245, 84], "900 K": [690, 492, 296, 120]}, "c": {"300 K": [548, 351, 168, 53], "600 K": [643, 445, 253, 86], "900 K": [691, 493, 296, 110]}}, "conductivity_over_relaxation_time_1e18_per_ohm_m_s": {"300 K": [0.018, 0.18, 1.7, 13], "600 K": [0.015, 0.15, 1.5, 12], "900 K": [0.013, 0.13, 1.2, 10]}, "conductivity_over_relaxation_time_by_axis_1e18_per_ohm_m_s": {"a": {"300 K": [0.019, 0.19, 1.8, 15], "600 K": [0.017, 0.17, 1.6, 13], "900 K": [0.014, 0.14, 1.4, 11]}, "b": {"300 K": [0.019, 0.19, 1.8, 14], "600 K": [0.016, 0.16, 1.6, 12], "900 K": [0.013, 0.13, 1.3, 10]}, "c": {"300 K": [0.015, 0.14, 1.4, 12], "600 K": [0.013, 0.13, 1.3, 10], "900 K": [0.011, 0.11, 1.1, 8.5]}}, "fermi_level_below_the_valence_band_top_eV": {"300 K": [-0.1, -0.04, 0.04, 0.2], "600 K": [-0.26, -0.14, -0.01, 0.18], "900 K": [-0.45, -0.27, -0.08, 0.15]}, "conductivity_mass_in_electron_masses": {"300 K": [1.6, 1.6, 1.7, 2.1], "600 K": [1.8, 1.8, 1.9, 2.4], "900 K": [2.2, 2.2, 2.3, 2.8]}, "seebeck_mass_in_electron_masses": {"300 K": [1.5, 1.5, 1.5, 1.7], "600 K": [1.6, 1.6, 1.6, 1.5], "900 K": [1.6, 1.6, 1.6, 1.5]}, "highest_power_factor_over_relaxation_time_1e10_W_per_m_K2_s": {"300 K": 4.8, "600 K": 12, "900 K": 16}, "doping_at_that_power_factor_per_cm3": {"300 K": 2e+20, "600 K": 4e+20, "900 K": 5e+20}, "seebeck_coefficient_at_that_power_factor_microvolt_per_K": {"300 K": 137, "600 K": 154, "900 K": 172}, "gap_of_these_bands_eV": 3.39}, "ground_state": {"method": "r²SCAN", "program": "dft", "energy_above_hull_meV_per_atom": 15, "magnetic_order": "none"}, "notes_on_the_results": {"notes": ["The bands are r²SCAN's, corrected by a fit to HSE06's own levels at 36 k-points. Near the edges the fit misses a point that is left out of it by about 6 meV, on average.", "The bands have a gap of 3.39 eV, against a gap of 2.33 eV in r²SCAN with spin–orbit coupling.", "Within 0.3 eV of their top, the valence bands have maxima at Γ (one valley)."], "on_the_method": {"known_error": "In our only tests with gaps over 1 eV in r²SCAN, on three oxides and TiCoSb, whose gaps reach 2.2 eV, it fell short of all 14 measured coefficients, typically by a third."}}, "run_times": {"this_property": ["r²SCAN+SOC single point with band energies, 4 runs (24 atoms, 32 k-points): from 14 s (bands at 6 k-points) to 43 s (bands at 61 k-points) on 16 vCPUs (AMD EPYC), summing to 1.7 min.", "Gaussian-process model of a hybrid's correction to the bands, 3 runs: 1 to 2 s each on 4 vCPUs (AMD EPYC), summing to 4 s.", "HSE06+SOC single point with band energies, 4 runs (24 atoms, 16 k-points, light settings): from 94 s (bands at 6 k-points) to 1.9 min (bands at 9 k-points) on 32 vCPUs (AMD EPYC), summing to 6.8 min.", "BoltzTraP2, band interpolation and Boltzmann transport (24 atoms, 16 bands, 84 irreducible k-points): 7 s on 4 vCPUs (AMD EPYC).", "BoltzTraP2, band interpolation and search for valleys (24 atoms, 16 bands, 84 irreducible k-points): 3 s on 4 vCPUs (AMD EPYC).", "Together these used 4.1 vCPU-hours."]}}